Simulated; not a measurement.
{"formula": "K2LiInAs2", "space_group": "Cmce", "property": "Bader charges", "method": {"name": "r²SCAN+rVV10, with Bader's analysis of the density", "program": "our DFT code", "known_error": "In our tests on over 100 crystals, our DFT code's and VASP's mean charges of an element differed by 0.01 e in the median, and by about 0.3 e at most, in perchlorates, where our DFT code's match a calculation with all the electrons."}, "notes": ["A Bader charge is not an oxidation state: in a salt it's usually smaller, and in an alloy it also counts how the atoms share the space.", "Our own script averages the atoms' charges, and gives any maximum of the density on a bond between two like atoms of a non-metal or metalloid to those atoms.", "The remaining notes are on the crystal's structure and ground state.", "The gap in r²SCAN+rVV10 is typically 20 to 30% too narrow, by our tests."], "values": {"mean_charges_e": {"K": 0.75, "Li": 0.87, "In": 0.6, "As": -1.48}, "mean_basin_volumes_Å3": {"K": 23.0, "Li": 4.0, "In": 22.4, "As": 42.7}}, "structure": {"cell": {"a": 12.818, "b": 15.461, "c": 6.367}, "sites": [["K", "8e", 0.25, 0.1766, 0.25], ["K", "8f", 0, 0.1741, 0.7263], ["Li", "8d", 0.3805, 0, 0], ["In", "8d", 0.1319, 0, 0], ["As", "8e", 0.25, 0.3987, 0.25], ["As", "8f", 0, 0.0984, 0.2312]], "relaxed_in": "r²SCAN+rVV10", "starting_structure": "a measured one from the Crystallography Open Database"}, "ground_state": {"method": "r²SCAN+rVV10", "program": "our DFT code", "energy_above_hull_meV_per_atom": 0, "magnetic_order": "none"}, "run_times": {"this_property": ["Our DFT code, r²SCAN+rVV10 single point with Bader charges (24 atoms, 72 k-points): 13 s on 16 vCPUs (AMD EPYC)."]}}